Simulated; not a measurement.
{"formula": "La4Ni2In5", "space_group": "P2/m", "property": "Bader charges", "method": {"name": "r²SCAN, with Bader's analysis of the density", "program": "our DFT code", "known_error": "In our tests on over 100 crystals, our DFT code's and VASP's mean charges of an element differed by 0.01 e in the median, and by about 0.3 e at most, in perchlorates, where our DFT code's match a calculation with all the electrons."}, "notes": ["Sites are numbered by element in the order of the structure's list, and are given only where an element's atoms differ by 0.05 e or more.", "A Bader charge is not an oxidation state: in a salt it's usually smaller, and in an alloy it also counts how the atoms share the space.", "Our own script averages the atoms' charges, and gives any maximum of the density on a bond between two like atoms of a non-metal or metalloid to those atoms.", "Electrons between the atoms, as in an electride, count as an atom's unless the density has a maximum there."], "structure": {"cell": {"a": 7.865, "b": 3.745, "c": 9.914, "beta": 95.02}, "sites": [["La", "2m", 0.2743, 0, 0.5533], ["La", "2m", 0.3356, 0, 0.1491], ["Ni", "2n", 0.4292, 0.5, 0.3709], ["In", "1b", 0, 0.5, 0], ["In", "2n", 0.0504, 0.5, 0.3118], ["In", "2n", 0.3084, 0.5, 0.8442]], "relaxed_in": "r²SCAN", "starting_structure": "a calculated one from the Alexandria database"}, "values": {"mean_charges_e": {"La": 1.27, "Ni": -1.01, "In": -0.61}, "charges_of_unlike_sites_e": {"In1": -0.54, "In2": -0.62, "In3": -0.64}, "mean_basin_volumes_Å3": {"La": 24.0, "Ni": 20.0, "In": 31.0}}, "ground_state": {"method": "r²SCAN", "program": "our DFT code", "energy_above_hull_meV_per_atom": 110, "magnetic_order": "none"}, "run_times": {"this_property": ["Our DFT code, r²SCAN single point with Bader charges (11 atoms, 320 k-points): 28 s on 16 vCPUs (Intel Xeon)."]}}